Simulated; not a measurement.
{"formula": "Sc2InO", "space_group": "Cmcm", "property": "barrier to an atom's migration", "of": {"atom": "O", "mechanism": "interstitial", "path": "the easiest that leads in all three directions"}, "method": {"name": "r²SCAN in a supercell, on paths from nudged elastic bands in the learned potential PET-OMat", "program": "The DFT code, with UPET 0.3.1 and ASE 3.30 for the paths", "known_error": ""}, "notes": ["The barrier is the least energy, above the lowest form of one isolated interstitial, at which the hops that were found join into one network in three directions. The energy to make the interstitial, its binding to other defects, and zero-point motion are left out.", "The potential's own figures and the hops' lengths come from structures that the learned potential PET-OMat relaxed and DFT didn't. The potential was trained on PBE.", "Within one search, any second potential only recalculates the energies, with no atom moved, and its figures aren't given here.", "The search follows a limited number of forms and hops, and can miss a lower path.", "Fixed settings of the search for hops, unless a run says otherwise: BFGS relaxes the defect's forms to 0.015 eV/Å or for 150 steps, whichever comes first. Each hop is first relaxed halfway along, in up to 5 of the roomiest ways past the atoms in between. Only hops that may bear on a barrier, and a few more, get a band, by one of those ways. Another way gets one only if its middle lies below that band's top, so a lower way can be missed. A band starts with 5 to 9 images between its ends, and has springs of 1 eV/Å² and the improved tangent. FIRE moves it to 0.3 eV/Å or for 25 steps, and then, with its top image climbing and looser limits for the others, to 0.04 eV/Å or for 80 steps. A band that passes a resting place is split there. A top image that hasn't settled is then moved on its own, by BFGS. A hop is given up if its ends relax to other places, if over 0.12 eV/Å is left on its top image, or if an atom jumps over 2.2 Å between images. In a larger cell BFGS relaxes each form and saddle to 0.01 eV/Å or for 110 steps, with a saddle kept from moving along its unstable mode, or along its band if none is found. It counts as lost there if its fastest atom's distance to one of its 4 nearest neighbours changes by over 0.3 Å. Any band still running 120 minutes into the search is stopped, and so is any relaxation at 180 minutes.", "Fixed settings of the denser bands in PET-OMat: up to 12 hops that still have no saddle, and may decide the easiest path or the barrier that was asked for, get such bands from two starts, and keep the lower. Those have 7 to 35 images between their ends, whatever number the run has set, and springs of 5 eV/Å². FIRE moves them whole for up to 250 steps, and only then do their top images climb, by BFGS. They are given up 220 minutes into the search, and in this potential the search's other two limits on time are 180 minutes longer than usual.", "Fixed settings of DFT's correction of a hop: it takes up to 10 quasi-Newton steps, which start from the potential's force constants and move no atom over 0.2 Å. They end once the next is predicted to change the energy by under 0.02 eV, or 0.06 after the last that is allowed, and that change is added. A saddle whose first forces reach 0.15 eV/Å (rms) is also tested by a step off it, if any step is left."], "caution": "Some of these results are doubtful; see the notes after them.", "structure": {"cell": {"a": 4.226, "b": 15.633, "c": 4.237}, "sites": [["Sc", "4c", 0, 0.0844, 0.25], ["Sc", "4c", 0, 0.7496, 0.25], ["In", "4c", 0, 0.423, 0.25], ["O", "4c", 0, 0.2177, 0.25]], "relaxed_in": "r²SCAN", "starting_structure": "a calculated one from the Alexandria database"}, "values": {"barrier_in_all_three_directions_eV": 2.27, "hops_calculated_in_DFT": [{"between": "form A and form B", "atoms_move_by_Å": [4.16, 2.54], "saddle_above_the_lowest_form_eV": 2.27}, {"between": "form A and form B", "atoms_move_by_Å": [3.33, 3.22], "saddle_above_the_lowest_form_eV": 2.27}, {"between": "form A and form A", "atoms_move_by_Å": [3.22, 2.54], "saddle_above_the_lowest_form_eV": 2.27}], "neighbours_of_the_atom_that_moves_farthest": {"at_the_limiting_saddle": "2 Sc at 1.99 to 2.07 Å and 1 In at 2.29 Å", "nearest_other_atom_there": "O at 2.42 Å", "nearest_Sc_there_had_they_not_moved": "1.86 to 2.10 Å", "nearest_Sc_when_it_is_on_its_lattice_site": "5 at 2.08 to 2.18 Å"}, "by_the_learned_potential_alone": {"barrier_in_all_three_directions_without_size_correction_eV": 2.01, "energies_along_the_limiting_hop_without_size_correction_eV": [0.0, 0.7, 1.56, 1.82, 2.02, 1.08, 1.22, 0.58, 0.28], "limiting_hop_bows_by_Å": 1.0}}, "ground_state": {"method": "r²SCAN", "program": "dft", "energy_above_hull_meV_per_atom": 31, "magnetic_order": "none"}, "notes_on_the_results": {"notes": ["The supercell has 72 atoms and repeats every 10.1 Å, with the crystal's lattice held. The interstitial is neutral, since the crystal is a metal. PET-MAD was tried first, but didn't reach the saddle of a hop that might decide the barrier.", "As the potential relaxes it in this supercell, without DFT, the interstitial can rest in several forms. Form A is at (0.00, 0.63, 0.25), with 3 Sc at 2.03 to 2.09 Å, 2 In at 2.54 Å and 2 O at 2.63 Å. Form B, which is 0.27 eV higher, is at (0.50, 0.45, 0.25), with 3 Sc at 2.08 to 2.11 Å and 2 In at 2.46 Å.", "The path also needs 2 other kinds of hop, with lower saddles, which this calculation left to the potential.", "The barrier isn't corrected for the strain between the defect and its periodic copies, which is often worth 0.1 eV. The potential's correction, from a cell of 288 atoms (17.9 Å), wasn't applied, since not every form and saddle could be followed into that cell.", "In the potential, and before any correction for the cell's size, the limiting hop has a resting place on the way, 0.94 eV below the saddle.", "On the potential's interstitial and saddle, r²SCAN found forces of 0.09 eV/Å (rms). Relaxing them in r²SCAN moved atoms by up to 0.06 Å. That took 1 step for the interstitial and 1 step for the saddle.", "Of 21 candidate hops, the potential has a finished band for 15. The search dropped 5 of the 21 beforehand, for lying over about 5 eV halfway or for sliding to another resting place. With no correction for the cell's size, it has the limiting hop's top at 2.02 eV. The lowest hops that this calculation left to the potential are one from form A to form B, of 3.21 Å, with its top at 1.21 eV; one from form B to form B, of 2.69 Å in the bc plane, at 1.34 eV; one from form A to form A, in which 2 atoms move together, by 2.54 and 2.54 Å, at 1.37 eV. Those with no finished band include one from form A to form A, in which 2 atoms move, by 3.22 and 3.22 Å, whose roughly relaxed middle lies at 3.41 eV.", "The easiest path, which crosses the crystal in the ac plane, takes 1.20 eV with a size correction, by a calculation that rests partly on structures which only the potential PET-MAD relaxed."]}, "run_times": {"this_property": ["The learned potential PET-MAD, relaxations and nudged elastic bands for an interstitial's hops, then single points of the smaller cell in PET-OMat (73 atoms, at least 13 paths, minima and saddles relaxed again with 289 atoms): 4.5 h on 16 vCPUs (AMD EPYC).", "The learned potential PET-OMat, relaxations and nudged elastic bands for an interstitial's hops, then single points of the smaller cell in PET-MAD (73 atoms, at least 15 paths, minima and saddles relaxed again with 289 atoms): 2.3 h on 16 vCPUs (AMD EPYC).", "The learned potential PET-OMat, finite-difference Hessian to precondition DFT's steps, 4 runs (73 atoms): 29 to 33 s each on 4 vCPUs (Intel Xeon), summing to 2.1 min.", "r²SCAN single point, 8 runs (73 atoms, 48 k-points): 73 s to 4.4 min each on 16 vCPUs, summing to 18 min.", "Together these used 115 vCPU-hours."]}}